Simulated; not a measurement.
{"formula": "Ca3PdGa3Sn2", "space_group": "P-62m", "property": "orbital make-up of the electronic states", "method": {"name": "r²SCAN, with Löwdin's projections of the states", "program": "our DFT code", "known_error": "In our tests on 61 crystals, our DFT code and VASP agreed within 0.05 eV on a centre and 1 point on a share nine times in ten, but another choice of orbitals often changes a share by 10 to 60% of itself, and typically moves a centre by 0.1 eV, or by 0.3 for an early metal's d and 0.7 for a metal's p."}, "notes": ["Our DFT code projects the states on free atoms' orbitals, made orthogonal by Löwdin's method, and our own script averages over energy, so counts and shares are approximate.", "A shell's centre is the mean energy of the middle 80% of its filled states, over all its element's atoms, and its marks are the means around their 10% and 90% points. Its count includes its share of the bonds, so a formally empty shell has one too.", "Energies are from the Fermi level, and states are counted down to −12 eV, or −17 for Ga 4s, Ga 4p, Sn 5s and Sn 5p. A shell may have gaps between its marks, so its centre is a mean and needn't be a level. Weight in a distant band can pull a mark far out, and the centre too.", "Densities of states are of both spins, and are converged to about 5%, except beside narrow peaks and in dips. Those at the Fermi level are averaged over about 0.1 eV, so beside a steep edge they take in its tail.", "The rest of the states lies in shells that aren't named, such as most elements' outer s, or in no orbital, as between the atoms. Most metals' empty p shells aren't projected on, so their neighbours' counts and shares take in part of that weight.", "The empty d shell of Ca is projected on for the shares, and not for the counts.", "The d shell of Ca is wide enough to take in part of the neighbours' states, so its weight at the Fermi level can be too high.", "These states are calculated without spin–orbit coupling, which would split Sn 5p."], "structure": {"cell": {"a": 7.212, "c": 4.529}, "sites": [["Ca", "3f", 0.4054, 0, 0], ["Pd", "1a", 0, 0, 0], ["Ga", "3g", 0.778, 0, 0.5], ["Sn", "2d", "1/3", "2/3", 0.5]], "relaxed_in": "r²SCAN", "starting_structure": "a calculated one from the Alexandria database"}, "values": {"filled_shells": {"Pd 4d": {"electrons_per_atom": 9.4, "centre_eV": -3.09, "lower_mark_eV": -4.1, "upper_mark_eV": -2.2}, "Ga 4s": {"electrons_per_atom": 1.2, "centre_eV": -6.17, "lower_mark_eV": -9.1, "upper_mark_eV": -1.7}, "Ga 4p": {"electrons_per_atom": 2.4, "centre_eV": -2.88, "lower_mark_eV": -7.4, "upper_mark_eV": -0.4}, "Sn 5s": {"electrons_per_atom": 1.5, "centre_eV": -7.23, "lower_mark_eV": -9.0, "upper_mark_eV": -3.4}, "Sn 5p": {"electrons_per_atom": 3.4, "centre_eV": -2.01, "lower_mark_eV": -5.3, "upper_mark_eV": -0.5}}, "states_at_the_fermi_level_per_eV_per_atom": 0.3, "mean_states_per_eV_per_atom_in_ranges_from_the_fermi_level": {"−1.5 to 0 eV": 0.49, "−0.3 to 0 eV": 0.42, "0 to 0.3 eV": 0.25, "0 to 1.5 eV": 0.31}, "shares_at_the_fermi_level_percent": {"Ga 4p": 31, "Sn 5p": 25, "Ca 3d": 24, "Ga 4s": 8, "Pd 4d": 4, "Sn 5s": 1, "the rest": 6}, "states_at_the_fermi_level_per_eV_per_atom_of_its_element": {"Ca 3d": 0.22, "Pd 4d": 0.11, "Ga 4s": 0.075, "Ga 4p": 0.28, "Sn 5s": 0.016, "Sn 5p": 0.33}}, "ground_state": {"method": "r²SCAN", "program": "our DFT code", "energy_above_hull_meV_per_atom": 70, "magnetic_order": "none"}, "notes_on_the_results": {"notes": ["Within 1.5 eV of the Fermi level the density of states, per eV and atom and averaged over about 0.1 eV, is highest (0.63) at −0.65 eV. Within 1.5 eV of the Fermi level it is lowest (0.19) at +0.50 eV."]}, "run_times": {"this_property": ["Our DFT code, r²SCAN single point with density of states, 2 runs (9 atoms, 288 k-points, 1,815-point k-mesh for the density of states): 25 to 40 s each on 16 vCPUs (AMD EPYC).", "Of these, the runs added for the analysis of the shells (methods run: r²SCAN) used 6.7 vCPU-minutes.", "Of these, the runs added for the analysis of the Fermi level (methods run: r²SCAN) used 11 vCPU-minutes.", "A calculation may also rest on runs that weren't added for it."]}}